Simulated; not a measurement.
{"formula": "TiPd6Cu2", "space_group": "C2/m", "property": "optical response and colour of a metal", "method": {"name": "r²SCAN", "program": "dft", "known_error": "In our tests on 21 metals, its reflectance near 633 nm missed the measured one by 4 percentage points in the median, but by 19 to 28 in copper, TiN and AuAl₂, and in an earlier test by 38 in VN."}, "notes": ["The spectrum is that of independent particles, without local fields or spin–orbit coupling. The free electrons' damping isn't calculated, but taken as 0.1 eV. The transitions between bands are smeared by 0.1 eV, and their lifetimes, which would smooth peaks and dips, are left out.", "A reflectance is a flat surface's at normal incidence, and the colour is that of its mirror reflection in daylight. They and ε are means over polarisations. The film is free-standing and has that mean ε, and the sunlight is AM1.5G. The sphere is far smaller than the wavelength, and a value for a range is a mean over photon energy.", "r²SCAN puts the filled d bands of Cu too high, so any transitions from them begin too low, in a true metal by some tenths of an eV.", "The lowest plasmon is taken as the first energy at which ε₁ rises through zero with an ε₂ under 2, or under 5 if that zero is sharp."], "structure": {"cell": {"a": 8.42, "b": 3.937, "c": 8.012, "beta": 105.71}, "sites": [["Ti", "2a", 0, 0, 0], ["Pd", "4i", 0.0048, 0, 0.3189], ["Pd", "4i", 0.3353, 0, 0.4453], ["Pd", "4i", 0.3385, 0, 0.1059], ["Cu", "4i", 0.3247, 0, 0.7722]], "relaxed_in": "r²SCAN", "starting_structure": "a calculated one from the Alexandria database"}, "values": {"unscreened_plasma_energy_of_free_electrons_eV": 3.58, "least_unscreened_plasma_energy_over_polarisations_eV": 3.19, "polarisation_of_plasmon_and_onset": "in the direction in which the crystal conducts best", "lowest_plasmon_eV": null, "interband_onset_eV": null, "reflectance_percent": {"450 nm": 62, "550 nm": 63, "633 nm": 67, "650 nm": 68}, "permittivity_at_633_nm": {"ε1": -11, "ε2": 28}, "interband_ε2": {"0.5 eV": 84, "0.75 eV": 56, "1 eV": 54, "1.25 eV": 47, "1.5 eV": 41, "2 eV": 26, "3 eV": 15, "5 eV": 5.9}, "plasmonic_quality_−ε1/ε2_at_633_nm": 0.42, "colour_CIELAB": {"L*": 84, "a*": 2, "b*": 2, "C*": 3}, "sunlight_absorbed_by_an_opaque_piece_percent": 34, "daylight_through_a_10_nm_film_percent": 18, "width_of_hyperbolic_range_eV": 0.0, "absorption_of_a_small_sphere_in_water_um2_per_um3": {"400 to 700 nm": 13, "700 to 1350 nm": 3.2}, "mean_interband_ε2_from_800_to_2500_nm": 54}, "ground_state": {"method": "r²SCAN", "program": "dft", "energy_above_hull_meV_per_atom": 38, "magnetic_order": "none"}, "notes_on_the_results": {"notes": ["The free electrons' plasma energy is 3.58 eV (4.3 at 28° from c, 3.2 along b and 3.2 at 43° from a). The plasmon is given for light polarised in the direction in which the crystal conducts best. That polarisation's ε₁ first rises through zero at 0.74 eV, but with an ε₂ of 45 that is too damped to count as a plasmon. That polarisation has no plasmon up to 24 eV.", "For light polarised in the direction in which the crystal conducts best, the ε₂ of the transitions between bands is already over 1 at 0.3 eV, the lowest energy that is looked at, so no onset is given.", "At 633 nm, depending on the polarisation, the reflectance runs from 63 to 71%, a contrast of 8 points.", "The absorption of a small sphere of it in water has no strong, clear peak between 0.5 and 5 eV, but rises to 90 μm² per μm³ by 5 eV. The sphere's plasmon needs ε₁ near −3.5 and a small ε₂.", "From 1.00 eV to 1.66 eV, ε₁ is negative for one polarisation and positive for another, and that is the widest of several such stretches. But to count as hyperbolic it has to be larger in size than ε₂ in both, and no such range is 0.05 eV wide. Within that stretch it comes nearest at 1.30 eV, where ε is −11 + 47i at 5° from a and 10 + 42i nearly perpendicular to the ab plane."]}, "run_times": {"this_property": ["r²SCAN single point with independent-particle optics (9 atoms, 576 k-points, 144-point k-mesh for the optics, 156 bands, k·p interpolation between the k-points): 60 s on 16 vCPUs (AMD EPYC)."]}}